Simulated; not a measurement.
{"formula": "Mn24Ru5", "space_group": "C2", "property": "magnetic ground state among collinear orders", "method": {"name": "r²SCAN", "program": "dft", "known_error": "On metals of V to Ni other than oxides and halides in our tests, it told rightly whether a magnet has a net moment or is an antiferromagnet in 82 of 96, made strong magnets' net moments 14% too large on average, and gave moments to 13 of 22 that have no magnetic order. Its competing phases and elements may have used any of our builds. Put on one zero, their energies agreed within 0.13 meV per atom in nine of ten, but about one magnetic run in fifty ended in another state."}, "notes": ["The moments are spins alone, and a site's is that within a sphere whose radius is about 0.4 of its atom's shortest bond.", "A label such as Mn12 counts that element's sites, in the structure's order.", "Plain r²SCAN's moments in the antiferromagnetic metals that we tested were about right where the measured ones are large, but 1 to 2 μB too high where those are about 2 μB or less. Plain r²SCAN also gives moments, small or large, to many metals that have no magnetic order.", "r²SCAN's large moments on Mn made several metals' volumes over 5% too large in our tests."], "caution": "Some of these results are doubtful; see the notes after them.", "values": {"magnetic_order": "antiferromagnetic", "kind_of_order_is_decided_in_this_method": true, "net_moment_μB_per_formula_unit": 0.0, "site_moments_μB": {"Mn12": [3.19, -3.19], "Mn11": [3.26, -3.26], "Mn3": [3.23, -3.23], "Mn4": [3.31, -3.31], "Mn5": [3.22, -3.22], "Mn6": [3.16, -3.16], "Mn2": [3.59, -3.59], "Mn1": [3.47, -3.47], "Mn7": [3.51, -3.51], "Mn9": [3.51, -3.51], "Mn10": [3.54, -3.54], "Mn8": [3.5, -3.5], "Ru3": [0.04, -0.04], "Ru2": [0.11, -0.11]}, "list_of_orders": [{"order": "the ground state's order (spins opposed in all of the Mn–Mn pairs at 2.45 Å, 5/6 at 2.50 Å, 1/3 at 2.80 Å, 2/3 at 4.09 Å and none at 4.12 Å)", "energy_meV_per_magnetic_atom": -74}, {"order": "spins opposed in all of the Mn–Mn pairs at 2.45 Å, 5/6 at 2.50 Å, 1/3 at 2.80 Å, 1/3 at 4.09 Å and half at 4.12 Å", "energy_meV_per_magnetic_atom": -67}, {"order": "spins opposed in 5/6 of the Mn–Mn pairs at 2.45 Å, 3/4 at 2.50 Å, 5/12 at 2.80 Å, 2/3 at 4.09 Å and none at 4.12 Å", "energy_meV_per_magnetic_atom": -52}, {"order": "spins opposed in 5/6 of the Mn–Mn pairs at 2.45 Å, 3/4 at 2.50 Å, 1/3 at 2.80 Å, 2/3 at 4.09 Å and none at 4.12 Å", "energy_meV_per_magnetic_atom": -51}, {"order": "spins opposed in none of the Mn–Mn pairs at 2.45 Å, half at 2.50 Å, none at 2.80 Å, none at 4.09 Å and all at 4.12 Å", "energy_meV_per_magnetic_atom": 0}]}, "structure": {"cell": {"a": 12.917, "b": 9.273, "c": 9.222, "beta": 134.05}, "sites": [["Mn", "4c", 0.0381, 0, 0.3931], ["Mn", "4c", 0.0396, 0.2855, 0.6811], ["Mn", "4c", 0.0819, 0.9228, 0.1728], ["Mn", "4c", 0.0899, 0.3727, 0.9949], ["Mn", "4c", 0.0898, 0.7275, 0.3753], ["Mn", "4c", 0.0915, 0.56, 0.8103], ["Mn", "4c", 0.138, 0.1816, 0.2718], ["Mn", "4c", 0.1414, 0.4994, 0.6007], ["Mn", "4c", 0.1459, 0.1033, 0.9982], ["Mn", "4c", 0.148, 0.7926, 0.6849], ["Mn", "4c", 0.2205, 0.0666, 0.802], ["Mn", "4c", 0.2248, 0.2383, 0.6219], ["Ru", "2a", 0, 0.642, 0], ["Ru", "4c", 0.179, 0.82, 0.9941], ["Ru", "4c", 0.183, 0.458, 0.3617]], "relaxed_in": "r²SCAN", "starting_structure": "a calculated one from the Alexandria database"}, "ground_state": {"method": "r²SCAN", "program": "dft", "energy_above_hull_meV_per_atom": 80}, "notes_on_the_results": {"notes": ["By their coarse meshes of k-points, the list's energies can be several meV off.", "The crystal's relaxation began in space group I-43m with 29 atoms in the primitive cell, and didn't keep that symmetry.", "Spins are opposed in all of the Mn5–Mn6 pairs at 2.29 Å and in all of the Mn3–Mn3 pairs at 2.29 Å.", "This is the lowest state found from 80 collinear starts. The list's distances and energies, per Mn, are from rougher runs with fewer k-points, on the structure relaxed from parallel spins. With the two compared states relaxed and with the full k-points, this state lies 115 meV per Mn below the state that parallel spins led to. Some spins of a parallel start turned over by themselves, so there is no relaxed parallel state to compare with. The list leaves out further states, from −35 up.", "By our own fit to the orders' energies, the couplings compete. So a non-collinear order, which this search leaves out, is likely to be lower."]}}